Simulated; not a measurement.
{"material": "amorphous SiO₂/largely crystalline HfO₂ with an oxide layer of Tb, at 10.9×10¹⁴ cations/cm²", "family": "thinner and thicker dipole layers between amorphous silica and largely crystalline hafnia", "design": {"dopant": "Tb", "codopant": null, "share": 50, "cations": 12}, "added_cations_1e14_per_cm2": {"Tb": 10.88}, "method": "Learned potentials made this structure. NEP89 quenched the two films, and PET-MAD relaxed them, and then, with every mass set to 25 u, melted the middle of the stack at 5000 K, held it at 3200 K for 4.5 ps, cooled it to 1400 K in 9 ps and then to 100 K, and relaxed it. r²SCAN in our DFT code at 500 eV (PAW, Γ point, dipole correction) then relaxed it for up to 12 steps, towards 0.12 eV/Å. Atoms tagged 0 stayed where the potentials put them, and those tagged 2 moved as one body. The undoped stacks' and crystalline oxides' values were calculated beforehand in our DFT code, with the same PAW files. A threshold shift is the vacuum step of a blank, which is the same stack with a layer of HfO₂, less this stack's. The learned potential is poor for open 4f shells, so it melted Y in place of Tb, and only the DFT relaxation tells the two apart. There Tb is trivalent, with its 4f electrons held in the core, so their levels are left out of the gap. The blank's layer has as many cations as this one. What HSE06 adds to the blank is taken from a blank with eight. No cell was tested for whether bonds still join the silica to the hafnia.", "check_against_measurements": "At this dose the method failed its check. With La, Al and Y, mean shifts from the blank were 0.37 V off, where predicting no shift gives 0.29, though the three came out in the measured order. From the stack with no layer, which wasn't the check's zero, they were 0.20 V off. The measured values were interpolated or scaled from other doses, and the other elements and quantities are unchecked at this one. No measured shift was compared for Tb.", "limits": "There is no silicon channel, gate metal or fixed charge, and the layer was put at the interface by hand. The potentials have no explicit long-range electrostatics. PET-MAD's energies favour large dipoles more than r²SCAN's do, so it probably exaggerates differences between layers. The slab's free faces can set its gap. The melt's height is fixed by an assumed volume for each oxide, which the added thickness mostly repeats.", "note": "This is one small glass. Its step scatters from glass to glass by 0.6 to 1.2 V, depending on the layer, so only the mean of many is a prediction. A state's shares are as our DFT code divides it among the atoms, and another division would give other shares.", "caution": "Some of these results are doubtful; see the notes after them.", "zero_of_the_shifts": "The blank only adds HfO₂ to HfO₂, which should shift nothing, yet its vacuum step lies 0.41 ± 0.05 V from that of the stack with no layer, for an unknown cause. So the zero of these shifts is unsure by about that much, and those from the blank were mostly more negative than the measured ones.", "threshold_shift_of_all_cells_V": {"mean": -0.633, "standard_error": 0.089, "cells": 128, "mean_from_the_stack_with_no_layer": -0.223}, "r2SCAN": {"vacuum_step_hafnia_less_silica_eV": -0.013, "slab_gap_eV": 4.071, "highest_filled_state_shares": {"Si": 0.0, "O": 0.93, "Hf": 0.07, "Tb": 0.0}, "lowest_empty_state_shares": {"Si": 0.18, "O": 0.65, "Hf": 0.02, "Tb": 0.15}, "threshold_shift_V": -1.441, "largest_force_left_eV_per_angstrom": 0.527, "dopants": {"Tb": {"effective_coordination_number": 4.92, "oxygen_bond_angstrom": 2.248, "share_of_its_oxygens_on_Si": 0.5, "share_of_its_oxygens_on_Hf": 0.5}}, "Si_O_Si_bridges": 37, "oxygens_on_one_Si": 22, "O_O_bonds": 0}, "structure_from_the_learned_potentials": {"cell_angstrom": [10.5, 10.5, 31.0], "elements": "Si O Si O O O O O O Si O O Si O O O Si O O O Si O O O Si O O O O O Si O Si Si Si Si Si Si O O O O O Si Si O O O Si O O Si O Si Si O O Si O Si O O O O Si O O O O O Si O O O O Hf O O O O Hf O O Hf O Hf Hf O O O O O Hf O Hf O Hf O Hf Hf Hf O Hf O Hf O Hf O Hf O O Hf O O Hf O Hf O O O O O O Hf Hf Hf Hf O O O O Hf O O O O O O O O O Hf O O O O Tb O O O O Tb O Tb O O Tb Tb Tb Tb O O Tb Tb Tb O O O O O O Tb Tb O", "tags": "110101100111101110000000111110101111000111001001001010011001101110010001122221121222121211112112111212122211222112112211121112211222222211112212111111111111111111111111111111", "positions_angstrom": [[4.51, 3.263, 15.656], [3.1, 2.872, 14.898], [9.562, 9.841, 6.714], [10.308, 8.049, 12.241], [8.583, 8.67, 6.105], [0.344, 3.398, 12.581], [0.949, 5.338, 14.355], [3.155, 3.699, 8.269], [9.185, 4.072, 6.009], [4.065, 6.792, 11.056], [2.002, 10.031, 10.474], [2.114, 1.594, 12.579], [8.184, 8.145, 9.736], [2.905, 9.26, 8.001], [3.892, 8.189, 10.154], [6.438, 2.788, 10.708], [2.459, 8.766, 9.55], [1.441, 1.63, 7.704], [7.373, 2.01, 6.188], [2.531, 6.176, 7.718], [7.741, 3.559, 6.64], [5.068, 5.57, 7.998], [2.299, 7.861, 5.778], [6.284, 1.317, 8.46], [1.748, 3.019, 11.762], [1.413, 2.741, 10.117], [9.239, 9.34, 9.852], [8.69, 1.79, 10.009], [7.396, 3.759, 17.528], [8.574, 0.166, 7.73], [6.757, 9.275, 12.014], [7.752, 3.458, 8.295], [2.448, 1.505, 14.265], [7.325, 2.318, 9.37], [6.829, 1.878, 12.08], [5.206, 7.928, 16.705], [7.122, 0.737, 7.203], [2.515, 6.272, 6.101], [0.587, 4.054, 7.724], [2.943, 4.0, 12.088], [7.176, 0.339, 11.726], [3.452, 5.616, 10.089], [2.121, 0.061, 5.8], [1.067, 1.28, 6.135], [9.468, 9.022, 13.242], [4.037, 5.784, 5.624], [10.129, 0.573, 5.801], [1.253, 7.662, 9.906], [3.575, 5.255, 8.553], [0.416, 9.106, 7.225], [7.861, 8.769, 13.091], [7.108, 8.424, 6.804], [9.672, 8.902, 14.864], [5.492, 5.781, 6.438], [1.964, 9.177, 6.675], [6.908, 8.361, 10.724], [5.357, 6.103, 11.699], [1.657, 3.068, 8.44], [7.347, 8.009, 8.364], [10.49, 5.008, 13.045], [9.146, 6.865, 10.118], [6.373, 9.893, 6.645], [1.084, 1.082, 14.991], [0.485, 5.718, 11.645], [0.058, 7.117, 10.918], [0.985, 2.749, 5.426], [1.237, 5.369, 5.553], [7.863, 2.705, 12.998], [6.233, 7.219, 6.172], [6.572, 4.59, 6.112], [0.334, 4.105, 6.123], [9.923, 10.495, 12.636], [8.982, 5.239, 13.484], [2.394, 8.307, 23.753], [0.632, 3.373, 25.568], [4.143, 7.193, 24.04], [5.889, 5.786, 23.554], [9.49, 3.903, 21.24], [7.31, 10.208, 20.578], [7.648, 0.566, 25.505], [7.497, 5.834, 18.22], [4.139, 3.377, 25.567], [0.638, 0.564, 25.511], [4.137, 1.942, 24.042], [0.692, 5.438, 20.062], [0.643, 7.19, 24.047], [2.422, 5.808, 21.359], [7.635, 3.376, 25.564], [7.612, 1.756, 21.969], [9.448, 3.238, 15.587], [0.694, 6.956, 21.941], [1.908, 8.62, 14.128], [9.386, 4.526, 25.142], [9.732, 9.28, 20.59], [5.874, 0.799, 21.395], [2.382, 0.53, 23.557], [9.536, 5.79, 21.369], [5.502, 1.946, 15.817], [9.23, 0.67, 21.279], [2.385, 4.525, 25.142], [3.766, 3.028, 20.301], [5.887, 3.058, 23.747], [8.205, 9.698, 16.501], [4.136, 5.817, 25.508], [0.633, 1.94, 24.04], [4.15, 8.625, 25.568], [4.014, 8.353, 19.822], [2.131, 3.831, 21.284], [5.888, 4.527, 25.136], [7.643, 8.626, 25.566], [5.894, 8.31, 23.745], [0.514, 3.251, 20.119], [9.624, 1.703, 19.646], [9.386, 5.786, 23.561], [5.902, 6.049, 21.332], [4.359, 4.829, 20.862], [9.396, 9.778, 25.137], [9.397, 8.308, 23.753], [4.104, 1.902, 21.893], [0.523, 1.549, 21.839], [7.778, 7.003, 21.86], [0.648, 8.623, 25.574], [4.094, 7.133, 21.884], [7.943, 8.405, 20.055], [6.116, 2.321, 17.788], [7.639, 1.942, 24.036], [5.896, 9.775, 25.137], [0.917, 7.334, 17.078], [2.157, 9.274, 19.793], [5.891, 0.533, 23.554], [7.634, 5.818, 25.514], [7.643, 7.193, 24.041], [4.14, 0.566, 25.51], [2.384, 3.054, 23.756], [9.392, 0.533, 23.55], [2.38, 5.782, 23.558], [5.472, 1.987, 19.675], [8.689, 5.79, 16.558], [4.475, 8.72, 17.931], [2.79, 6.78, 19.622], [0.637, 5.815, 25.518], [2.395, 9.775, 25.142], [5.995, 7.587, 20.016], [9.386, 3.06, 23.748], [10.0, 10.438, 17.059], [4.108, 7.457, 15.633], [9.442, 2.022, 17.513], [5.998, 6.594, 17.228], [4.445, 9.926, 21.052], [5.42, 1.9, 12.874], [9.022, 6.65, 19.518], [0.213, 5.215, 16.572], [7.919, 0.524, 14.935], [10.285, 0.463, 10.482], [5.292, 9.336, 12.69], [7.967, 8.436, 18.08], [0.746, 7.662, 19.283], [9.548, 1.69, 14.039], [2.317, 0.335, 21.244], [2.722, 6.682, 14.295], [3.515, 0.303, 14.331], [6.227, 9.027, 15.966], [5.759, 0.186, 14.513], [3.039, 9.504, 12.5], [1.066, 9.304, 15.966], [4.426, 3.562, 17.254], [3.103, 7.233, 12.281], [7.444, 0.863, 17.564], [6.92, 5.034, 19.979], [5.268, 4.332, 14.651], [0.301, 3.644, 18.101], [5.018, 4.081, 12.361], [7.753, 4.462, 15.054], [2.259, 1.932, 19.648]]}, "structure_after_r2SCAN": {"cell_angstrom": [10.5, 10.5, 31.0], "elements": "Si O Si O O O O O O Si O O Si O O O Si O O O Si O O O Si O O O O O Si O Si Si Si Si Si Si O O O O O Si Si O O O Si O O Si O Si Si O O Si O Si O O O O Si O O O O O Si O O O O Hf O O O O Hf O O Hf O Hf Hf O O O O O Hf O Hf O Hf O Hf Hf Hf O Hf O Hf O Hf O Hf O O Hf O O Hf O Hf O O O O O O Hf Hf Hf Hf O O O O Hf O O O O O O O O O Hf O O O O Tb O O O O Tb O Tb O O Tb Tb Tb Tb O O Tb Tb Tb O O O O O O Tb Tb O", "tags": "110101100111101110000000111110101111000111001001001010011001101110010001122221121222121211112112111212122211222112112211121112211222222211112212111111111111111111111111111111", "positions_angstrom": [[4.329, 3.534, 15.682], [2.952, 3.047, 14.932], [9.562, 9.841, 6.714], [10.328, 8.306, 12.064], [8.583, 8.67, 6.105], [0.277, 3.565, 12.445], [0.86, 5.504, 14.241], [3.155, 3.699, 8.269], [9.185, 4.072, 6.009], [4.08, 6.858, 11.027], [2.036, 10.1, 10.445], [1.994, 1.722, 12.597], [8.141, 8.22, 9.746], [2.905, 9.26, 8.001], [3.908, 8.234, 10.111], [6.202, 2.802, 10.545], [2.478, 8.821, 9.542], [1.441, 1.63, 7.704], [7.373, 2.01, 6.188], [2.531, 6.176, 7.718], [7.741, 3.559, 6.64], [5.068, 5.57, 7.998], [2.299, 7.861, 5.778], [6.284, 1.317, 8.46], [1.706, 3.121, 11.726], [1.39, 2.776, 10.092], [9.191, 9.421, 9.824], [8.618, 1.874, 10.081], [7.136, 4.435, 17.23], [8.574, 0.166, 7.73], [6.742, 9.376, 12.027], [7.752, 3.458, 8.295], [2.223, 1.735, 14.277], [7.27, 2.348, 9.369], [6.392, 1.916, 11.938], [5.248, 8.3, 16.358], [7.122, 0.737, 7.203], [2.515, 6.272, 6.101], [0.587, 4.054, 7.724], [2.909, 4.078, 12.043], [7.063, 0.472, 11.726], [3.458, 5.661, 10.077], [2.121, 0.061, 5.8], [1.067, 1.28, 6.135], [9.522, 9.259, 13.114], [4.037, 5.784, 5.624], [10.129, 0.573, 5.801], [1.24, 7.751, 9.802], [3.575, 5.255, 8.553], [0.416, 9.106, 7.225], [7.94, 8.875, 12.978], [7.108, 8.424, 6.804], [9.766, 9.143, 14.713], [5.492, 5.781, 6.438], [1.964, 9.177, 6.675], [6.86, 8.49, 10.706], [5.399, 6.19, 11.629], [1.657, 3.068, 8.44], [7.347, 8.009, 8.364], [10.443, 5.168, 12.924], [9.119, 6.949, 10.09], [6.373, 9.893, 6.645], [0.782, 1.511, 14.965], [0.499, 5.904, 11.578], [0.045, 7.27, 10.835], [0.985, 2.749, 5.426], [1.237, 5.369, 5.553], [7.163, 2.988, 12.904], [6.233, 7.219, 6.172], [6.572, 4.59, 6.112], [0.334, 4.105, 6.123], [9.884, 10.764, 12.545], [8.899, 5.285, 13.271], [2.49, 8.806, 23.228], [0.727, 3.873, 25.043], [4.238, 7.692, 23.514], [5.984, 6.286, 23.028], [9.68, 4.258, 20.802], [7.409, 10.692, 20.08], [7.743, 1.066, 24.979], [7.453, 6.47, 17.951], [4.234, 3.877, 25.041], [0.733, 1.064, 24.985], [4.232, 2.441, 23.516], [0.725, 5.81, 19.488], [0.738, 7.69, 23.521], [2.509, 6.204, 20.829], [7.73, 3.875, 25.038], [7.701, 2.253, 21.45], [9.067, 3.454, 15.402], [0.772, 7.36, 21.362], [1.767, 8.729, 13.836], [9.481, 5.025, 24.616], [9.833, 9.767, 20.181], [5.958, 1.269, 20.933], [2.477, 1.029, 23.031], [9.55, 6.143, 20.82], [5.452, 2.308, 15.676], [9.328, 1.175, 20.787], [2.48, 5.024, 24.616], [3.912, 3.465, 19.475], [5.982, 3.557, 23.221], [8.363, 9.908, 16.188], [4.231, 6.316, 24.982], [0.728, 2.439, 23.514], [4.245, 9.124, 25.042], [4.14, 8.742, 19.439], [2.35, 4.248, 20.613], [5.984, 5.026, 24.61], [7.738, 9.125, 25.04], [5.989, 8.809, 23.219], [0.654, 3.647, 19.623], [9.761, 2.116, 19.119], [9.482, 6.285, 23.035], [6.022, 6.375, 20.902], [4.565, 5.229, 20.202], [9.492, 10.277, 24.612], [9.492, 8.807, 23.227], [4.216, 2.385, 21.286], [0.647, 2.038, 21.322], [7.853, 7.576, 21.4], [0.743, 9.122, 25.048], [4.208, 7.532, 21.364], [8.051, 8.882, 19.737], [6.495, 2.625, 17.425], [7.734, 2.441, 23.51], [5.991, 10.274, 24.611], [1.227, 7.576, 16.649], [2.335, 9.72, 19.306], [5.986, 1.032, 23.028], [7.73, 6.318, 24.988], [7.738, 7.692, 23.515], [4.235, 1.066, 24.984], [2.48, 3.553, 23.231], [9.487, 1.032, 23.024], [2.475, 6.281, 23.032], [5.672, 2.36, 19.188], [8.661, 6.325, 16.323], [4.661, 9.198, 17.579], [2.857, 7.215, 19.153], [0.732, 6.314, 24.993], [2.49, 10.275, 24.616], [6.13, 7.766, 19.435], [9.481, 3.559, 23.222], [10.206, 10.321, 17.003], [4.045, 8.164, 15.293], [10.02, 2.082, 16.961], [5.888, 6.861, 16.74], [4.612, 10.305, 20.631], [4.941, 1.797, 12.619], [9.184, 7.222, 19.071], [0.175, 5.644, 16.411], [7.836, 0.697, 14.613], [10.296, 0.548, 10.409], [5.299, 9.412, 12.739], [7.846, 8.736, 17.733], [0.816, 8.185, 18.913], [9.127, 2.159, 13.644], [2.485, 0.833, 20.749], [2.679, 6.861, 14.302], [3.176, 0.439, 14.505], [6.404, 9.232, 15.633], [5.598, 0.406, 14.493], [3.07, 9.673, 12.458], [1.359, 9.584, 15.735], [4.269, 3.775, 17.284], [3.149, 7.308, 12.259], [7.833, 1.236, 17.156], [7.444, 5.478, 19.824], [4.947, 4.674, 14.666], [0.583, 3.882, 17.578], [4.998, 4.241, 12.435], [7.56, 4.996, 15.008], [2.372, 2.279, 19.073]]}, "notes_on_the_results": {"known_limit": "Where our DFT code holds a lanthanide's 4f shell in the core, it uses pslibrary's PAW files with an added f projector. That projector was set by agreement with VASP, so a repeat in VASP isn't wholly independent. "}, "run_times": ["melt and quench of 2 cells with the learned potential PET-MAD, 64 runs (174 atoms): 2,714 to 5,619 s each on 4 vCPUs (AMD EPYC, Intel Xeon).", "r²SCAN relaxation in our DFT code, 128 runs (174 atoms): 144 to 793 s each on 16 vCPUs (AMD EPYC, Intel Xeon).", "HSE06 single point in our DFT code, 4 runs (174 atoms): 538 to 1,112 s each on 16 vCPUs (AMD EPYC, Intel Xeon)."]}